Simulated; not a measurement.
{"formula": "DyRh2Si2", "space_group": "I4/mmm", "property": "plasma frequency and Fermi velocity", "method": {"name": "r²SCAN", "program": "Our DFT code and BoltzTraP2 26.3.1", "known_error": "In our tests on 28 metals, its plasma frequencies missed the measured ones by 13% in the median and were mostly too high, most of all in the magnets Fe and FeSn, at 1.7 and 2.6 times the measured."}, "notes": ["BoltzTraP2 interpolated the bands from 264 irreducible k-points. The sums over the Fermi surface are at 300 K, without spin–orbit coupling. The plasma frequency is Drude's, unscreened. All electrons are taken to have one mean free path λ, which isn't calculated. Correlations that make electrons heavier are left out.", "The remaining notes are on the crystal's structure and ground state.", "Dy is calculated as trivalent, with its 4f electrons held in the core, so their moment and levels are left out. Its PAW file is pslibrary's, regenerated with an added f projector that was set by agreement with VASP."], "structure": {"cell": {"a": 4.034, "c": 9.937}, "sites": [["Dy", "2a", 0, 0, 0], ["Rh", "4d", 0, 0.5, 0.25], ["Si", "4e", 0, 0, 0.3778]], "relaxed_in": "r²SCAN", "starting_structure": "a calculated one from the Materials Project"}, "values": {"plasma_frequency_eV": 4.39, "rms_fermi_velocity_1e5_m_per_s": 5.31, "resistivity_times_mean_free_path_1e-16_ohm_m2": 15.3, "lowest_plasma_frequency_eV": 3.81, "highest_plasma_frequency_eV": 5.37, "resistivity_times_mean_free_path_along_best_axis_1e-16_ohm_m2": 10.9, "resistivity_times_mean_free_path_along_worst_axis_1e-16_ohm_m2": 19.1}, "ground_state": {"method": "r²SCAN", "program": "our DFT code", "energy_above_hull_meV_per_atom": 0, "magnetic_order_without_4f_moments": "none"}, "notes_on_the_results": {"notes": ["The plasma frequency is 3.81 eV in the ab plane and 5.37 along c, with a root mean square of 4.39. On their own k-mesh, these sums have 0.42 states per eV and atom at the Fermi level.", "The resistivity times λ is 19.1 × 10⁻¹⁶ Ω m² in the ab plane and 10.9 along c, with a harmonic mean of 15.3."]}, "run_times": {"this_property": ["Our DFT code, r²SCAN single point with band energies, 3 runs (5 atoms, 576 k-points): from 10 s (bands at 89 k-points) to 24 s (bands at 264 k-points) on 4 vCPUs (AMD EPYC), summing to 49 s.", "BoltzTraP2, band interpolation and Boltzmann transport, 2 runs (5 atoms, 5 bands): 9 s (89 irreducible k-points) and 9 s (264 irreducible k-points) on 4 vCPUs (AMD EPYC).", "Together these used 4.5 vCPU-minutes."]}}